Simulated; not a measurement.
{"formula": "LaRe4GeSi", "space_group": "Amm2", "property": "orbital make-up of the electronic states", "method": {"name": "r²SCAN, with Löwdin's projections of the states", "program": "our DFT code", "known_error": "In our tests on 61 crystals, our DFT code and VASP agreed within 0.05 eV on a centre and 1 point on a share nine times in ten, but another choice of orbitals often changes a share by 10 to 60% of itself, and typically moves a centre by 0.1 eV, or by 0.3 for an early metal's d and 0.7 for a metal's p."}, "notes": ["Our DFT code projects the states on free atoms' orbitals, made orthogonal by Löwdin's method, and our own script averages over energy, so counts and shares are approximate.", "A shell's centre is the mean energy of the middle 80% of its filled states, over all its element's atoms, and its marks are the means around their 10% and 90% points. Its count includes its share of the bonds, so a formally empty shell has one too.", "Energies are from the Fermi level, and states are counted down to −12 eV, or −17 for La 5d, Ge 4s, Ge 4p and Si 3p. A shell may have gaps between its marks, so its centre is a mean and needn't be a level. Weight in a distant band can pull a mark far out, and the centre too.", "Densities of states are of both spins, and are converged to about 5%, except beside narrow peaks and in dips. Those at the Fermi level are averaged over about 0.1 eV, so beside a steep edge they take in its tail.", "The rest of the states lies in shells that aren't named, such as most elements' outer s, or in no orbital, as between the atoms. Most metals' empty p shells aren't projected on, so their neighbours' counts and shares take in part of that weight.", "The d shell of La is wide enough to take in part of the neighbours' states, so its weight in the filled states and at the Fermi level can be too high.", "The f shell of La is empty in the free atom, so its count is mixed in from other states, and its weight in the filled states and at the Fermi level depends much on the projection.", "These states are calculated without spin–orbit coupling, which would split Re 5d."], "structure": {"cell": {"a": 4.17, "b": 4.204, "c": 14.22}, "sites": [["La", "2a", 0, 0, 0], ["Re", "2a", 0, 0, 0.2962], ["Re", "2a", 0, 0, 0.6947], ["Re", "2b", 0.5, 0, 0.1903], ["Re", "2b", 0.5, 0, 0.8003], ["Ge", "2b", 0.5, 0, 0.4104], ["Si", "2b", 0.5, 0, 0.5921]], "relaxed_in": "r²SCAN", "starting_structure": "a calculated one from the Open Quantum Materials Database"}, "values": {"filled_shells": {"La 5d": {"electrons_per_atom": 2.2, "centre_eV": -2.49, "lower_mark_eV": -7.7, "upper_mark_eV": -0.5}, "La 4f": {"electrons_per_atom": 0.2, "centre_eV": -1.56, "lower_mark_eV": -4.9, "upper_mark_eV": -0.2}, "Re 5d": {"electrons_per_atom": 5.9, "centre_eV": -2.9, "lower_mark_eV": -5.5, "upper_mark_eV": -0.8}, "Ge 4s": {"electrons_per_atom": 1.3, "centre_eV": -9.01, "lower_mark_eV": -10.4, "upper_mark_eV": -4.1}, "Ge 4p": {"electrons_per_atom": 3.0, "centre_eV": -3.18, "lower_mark_eV": -6.9, "upper_mark_eV": -0.8}, "Si 3p": {"electrons_per_atom": 2.9, "centre_eV": -3.36, "lower_mark_eV": -7.2, "upper_mark_eV": -0.9}}, "states_at_the_fermi_level_per_eV_per_atom": 0.48, "mean_states_per_eV_per_atom_in_ranges_from_the_fermi_level": {"−1.5 to 0 eV": 0.88, "−0.3 to 0 eV": 0.66, "0 to 0.3 eV": 0.41, "0 to 1.5 eV": 0.34}, "shares_at_the_fermi_level_percent": {"Re 5d": 73, "La 5d": 7, "Ge 4p": 5, "Si 3p": 4, "La 4f": 2, "the rest": 9}, "states_at_the_fermi_level_per_eV_per_atom_of_its_element": {"La 5d": 0.24, "La 4f": 0.067, "Re 5d": 0.61, "Ge 4s": 0.014, "Ge 4p": 0.16, "Si 3p": 0.13}}, "ground_state": {"method": "r²SCAN", "program": "our DFT code", "energy_above_hull_meV_per_atom": 0, "magnetic_order": "none"}, "notes_on_the_results": {"notes": ["Within 1.5 eV of the Fermi level the density of states, per eV and atom and averaged over about 0.1 eV, is highest (1.38) at −1.30 eV. Within 1.5 eV of the Fermi level it is lowest (0.24) at +1.05 eV."]}, "run_times": {"this_property": ["Our DFT code, r²SCAN single point with density of states (7 atoms, 9×9×9 k-mesh, 16×16×16 k-mesh for the density of states): 51 s on 16 vCPUs (AMD EPYC)."]}}